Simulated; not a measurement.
{"formula": "ZrSiS", "space_group": "P4/nmm", "property": "the elastic constants, and the bulk, shear and Young's moduli, in HSE06+D3", "method": {"name": "small strains in HSE06, starting from the crystal as relaxed in HSE06+D3", "program": "dft", "run_in": "HSE06+D3", "as_run": ["The DFT code strained the relaxed crystal in HSE06+D3. Its stresses are corrected for a coarse k-mesh by runs of r²SCAN+rVV10. r²SCAN+rVV10 has next to no gap there, so a second coarse mesh checks that correction."], "in_general": "The crystal is relaxed in HSE06, with D3 dispersion if its ground state is in HSE06+D3 or has layers, chains or molecules, and strained slightly along each independent direction, in its magnetic order. Each cell's atoms are relaxed on a coarse k-mesh, and r²SCAN's change of stress on a fine one corrects for that, except in magnetic, correlated or nearly gapless insulators. The moduli are Hill's means at 0 K. The DFT code relaxes the crystal and each strained cell's atoms, and gives the stresses. Our own scripts combine them and fit the constants."}, "notes": ["The DFT code strained the relaxed crystal in HSE06+D3. Its stresses are corrected for a coarse k-mesh by runs of r²SCAN+rVV10. r²SCAN+rVV10 has next to no gap there, so a second coarse mesh checks that correction."], "structure": {"origin_choice": 2, "cell": {"a": 3.497, "c": 7.919}, "sites": [["Zr", "2c", 0.25, 0.25, 0.2714], ["Si", "2a", 0.75, 0.25, 0], ["S", "2c", 0.25, 0.25, 0.6205]], "relaxed_in": "HSE06+D3", "starting_structure": "a measured one from the Crystallography Open Database"}, "values": {"bulk_modulus_in_HSE06+D3_in_GPa": 155, "shear_modulus_in_HSE06+D3_in_GPa": 113, "Young's_modulus_in_HSE06+D3_in_GPa": 274}, "notes_on_the_results": {"notes": ["Elastic constants in GPa (atoms relaxed under strains of about 2%, x along a and y in the plane of a and b): C₁₁ = 303, C₁₂ = 86.1, C₁₃ = 85.3, C₃₃ = 279, C₄₄ = 104, C₆₆ = 157.", "A polycrystal, by Hill's mean: bulk modulus 155 GPa, shear modulus 113 GPa, Young's modulus 274 GPa, Poisson's ratio 0.21.", "With 216 k-points on the coarse mesh in place of 128, the bulk and shear moduli are 155 and 114 GPa, and single strains' stiffnesses move by up to 2%.", "Held at HSE06+D3's lattice and not its own, and with its atoms relaxed, r²SCAN+rVV10 gives a bulk modulus of 172 GPa and a shear modulus of 114 GPa."], "on_the_method": {"caveats": ["With 216 k-points on the coarse mesh in place of 128, the bulk and shear moduli are 155 and 114 GPa, and single strains' stiffnesses move by up to 2%."]}}, "run_times": {"this_calculation": ["r²SCAN+rVV10 relaxation in a fixed cell for the elastic constants, 5 runs (6 atoms, 3,249 k-points): from 11 s (3 steps) to 97 s (5 steps) on 16 vCPUs, summing to 3.8 min.", "HSE06+D3 relaxation in a fixed cell for the elastic constants, 4 runs (6 atoms, 128 k-points): from 31 s (3 steps) to 62 s (4 steps) on 16 vCPUs (AMD EPYC), summing to 2.9 min.", "r²SCAN+rVV10 single point for the elastic constants, 8 runs (6 atoms): from 8 s to 10 s (both of those: 216 k-points) on 4 vCPUs (Intel Xeon), summing to 73 s.", "r²SCAN+rVV10 single point for the elastic constants, 4 runs (6 atoms, 3,249 k-points): 6 to 17 s each on 16 vCPUs (AMD EPYC), summing to 45 s.", "HSE06+D3 single point for the elastic constants, 4 runs (6 atoms, 216 k-points): 21 to 66 s each on 16 vCPUs, summing to 2.8 min.", "Together these used 2.8 vCPU-hours."]}}